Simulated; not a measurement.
{"formula": "SiO2", "space_group": "P3_221", "property": "point defect", "of": {"defect": "interstitial As"}, "method": {"name": "r²SCAN supercell at one k-point, searched from several starting structures in PBEsol, corrected for its size, and set against HSE06's band edges", "program": "VASP 6.6.1, with our DFT code for the band edges and the permittivity, and pydefect 0.10.1 for the correction", "known_error": "This sort of defect wasn't checked systematically, but donors' levels deeper than 0.1 eV were 0.4 eV from measured ones on average, and anion vacancies' 0.6 eV; formation energies were 0.5 eV off for Schottky and Frenkel pairs, nearly all in halides, and a like calculation of neutral oxygen vacancies was 0.8 eV off."}, "notes": ["Charges from +3 to −3 were calculated, in a supercell of 72 atoms whose images lie 9.8 Å apart. There, at one mean-value k-point, away from Γ, VASP relaxed 31 defect structures with PBEsol, and then, with r²SCAN, the best at each charge that the defect held. A relaxation stops, often at its first step in the second functional, once it is predicted to gain under 4 meV more in the first or 8 meV in the second, and that gain is counted. One that runs out of steps may have up to 50 meV left. The size correction (after Kumagai and Oba) uses a static permittivity of 4.4 to 4.6 by axis.", "Each charge's spin was chosen at a k-point that splits degenerate levels, and in PBEsol unless another came close there, so a higher one may be the true one. Only its likeliest places were calculated, so a lower one may have been missed. Only the nearest neighbours are listed, so longer bonds may be left out.", "The remaining notes are on the crystal's structure and ground state.", "The gap in r²SCAN is typically 20 to 30% too narrow, by our tests."], "caution": "Some of these results are doubtful; see the notes after them.", "values": {"stable_charges": null, "transition_levels": null, "formation_energy_with_fermi_level_at_valence_band_top_eV": null, "formation_energy_with_fermi_level_in_mid_gap_eV": null}, "structure": {"cell": {"a": 4.923, "c": 5.418}, "sites": [["Si", "3a", 0.4693, 0, "2/3"], ["O", "6c", 0.1448, 0.7315, 0.5483]], "relaxed_in": "r²SCAN", "starting_structure": "a measured one from the Crystallography Open Database"}, "ground_state": {"method": "r²SCAN", "program": "our DFT code", "energy_above_hull_meV_per_atom": 0, "magnetic_order": "none"}, "notes_on_the_results": {"notes": ["The band edges are HSE06's, by our DFT code, 7.8 eV apart. Aligned by the mean electrostatic potential, HSE06's valence-band top lies 0.88 eV below r²SCAN's, and its conduction-band bottom 0.30 eV above r²SCAN's, whose gap is 6.60 eV with the supercell's settings. Unless it is said below, a deep level stays put while those edges move, so its depth changes by that edge's shift.", "The defect's levels aren't settled, since at a charge of −3 the whole cell rearranged. Started from the same rearrangement, the perfect supercell gains nothing that matters in PBEsol, so the rearrangement is the defect's own, and reaches too far for this cell.", "The study goes on without counting those runs of the defect, so none of the numbers below is settled. As the Fermi level rises through the gap, the defect's charge goes from +3 to +2, then +1, then 0, then −1, then −2. (+3/+2) lies 1.17 eV above the valence-band top and 6.61 eV below the conduction-band bottom. (+2/+1) lies 2.94 eV above the valence-band top and 4.84 eV below the conduction-band bottom. (+1/0) lies 4.18 eV above the valence-band top and 3.60 eV below the conduction-band bottom. (0/−1) lies 5.03 eV above the valence-band top and 2.75 eV below the conduction-band bottom. (−1/−2) lies 6.88 eV above the valence-band top and 0.90 eV below the conduction-band bottom.", "At a charge of −2, with one unpaired electron and 81% of the atoms' spin on one As and one O, it has 2 Si at 2.20 to 2.25 Å and 1 O at 2.32 Å, and one O atom has moved 2.6 Å off its site. At a charge of −1, it has 1 O at 1.82 Å, and one O atom has moved 2.2 Å off its site. At a charge of 0, with one unpaired electron and 78% of the atoms' spin on one As, it has 2 O at 2.12 to 2.30 Å and 1 Si at 2.42 Å. At a charge of +1, it has 4 O at 2.06 to 2.47 Å, and one O atom has moved 0.8 Å away from it. At a charge of +2, with one unpaired electron and 73% of the atoms' spin on one As, it has 4 O at 2.11 to 2.36 Å.", "Formation energy, not settled: 5.85 eV with the Fermi level in mid-gap (−2.15 eV at the valence-band top and 2.49 eV at the conduction-band bottom), under the conditions of growth that favour the defect most, with a chemical potential, counted from the element at 0 K, of 0.00 eV for As, in equilibrium with elemental As. Where the energy is below zero, the defect would form until it had moved the Fermi level.", "At a charge of 0 the defect can capture a hole from the valence-band top, which frees 4.18 eV. Its luminescence isn't settled, since its levels aren't, so these numbers are only for information. The atoms then move, by 6.4 amu^½ Å in mass-weighted distance, and give 1.87 eV to phonons, so the emission peaks at 2.30 eV. Of that relaxation, 0.41 eV is the correction for the cell's size, mostly for the ions' polarisation beyond it. The motion and its forces are only those within the cell. By the forces that set off that motion, the phonons' mean energy is 53 meV, and so the Huang–Rhys factor is 36. That makes the band 0.74 eV wide at half its height in the cold, and 0.84 eV at 300 K. The two states' parabolas cross 0.71 eV up, which is the classical barrier to capture without light. Any error in HSE06's gap passes into these energies.", "At a charge of +1, −1 and −3 at least one starting structure didn't settle, or rearranged the whole cell, and is left out. The search stops at a charge of +3, though the defect has more electrons to lose. So a level may be missing, and the formation energy too high where the Fermi level is low.", "These further numbers aren't settled. Another state at a charge of −3 isn't counted, since the whole cell rearranged. If it is counted, then by r²SCAN's own states, at +3, +2, +1, 0, −1, −2 and −3, (−1/−3) lies 1.00 eV below the conduction-band bottom.", "No functional gave this defect settled charges or levels, so there are none to compare.", "Across a series of dopants between the atoms in this crystal, r²SCAN and HSE06 agree on the trend of the levels that both give as values. Among 7 dopants, 26 pairs of those levels have the same charges and lie at least 5% of the gap apart in some functional, and both put 26 of these pairs in the same order. That leaves out any level that one of them doesn't settle, on which they may agree less. On whether a dopant can turn positive, negative, both or neither anywhere in the gap, they agree for 8 of the 8 whose stable charges both give. DD-RSH-CAM has too few of those levels to be compared."]}, "run_times": {"this_property": ["Our DFT code, r²SCAN single point (9 atoms, 5×5×5 k-mesh): 3 s on 4 vCPUs (AMD EPYC).", "Our DFT code, HSE06 single point with band energies (9 atoms, 4×4×4 k-mesh, bands at 3 k-points): 11 s on 16 vCPUs (AMD EPYC).", "Our DFT code, r²SCAN single point with band energies (9 atoms, 180 k-points, bands at 4 k-points): 4 s on 4 vCPUs (AMD EPYC).", "Our DFT code, r²SCAN DFPT Γ-point phonons, permittivity and Born charges with their ground state (9 atoms, 5×5×5 k-mesh, further k-points of its own for the field's response): 11 s on 16 vCPUs (AMD EPYC).", "pydefect, finite-size charge corrections, 38 runs: 2 to 3 s each on 4 vCPUs (AMD EPYC), summing to 92 s.", "Its runs, timed or not, include those on the perfect crystal, and any on an element, but not those behind its hull of competing phases."]}}